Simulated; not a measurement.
{"material": "amorphous Si₀.₉Dy₀.₁O₁.₁₉N₀.₅₁ on 4H-SiC", "family": "amorphous insulators on GaN and silicon carbide", "design": {"channel": "4H-SiC", "host": "Si", "guest": "Dy", "share": 0.1, "nitrogen": 0.3}, "what": "one periodic stack of amorphous Si₀.₉Dy₀.₁O₁.₁₉N₀.₅₁ and 4H-SiC(0001), with two interfaces", "formula": "Dy4C120H24N24O56Si157", "method": "Quenched from the melt with the learned potential PET-MAD, and partly relaxed in r²SCAN (our DFT code) with the channel's inner planes held. The barriers use this stack's line-up, HSE06 edges for the channel, and dielectric-dependent PBE0 edges for the vibrating glass. The channel is two mirrored halves, whose backs are capped with hydrogen and face each other across a gap.", "check_against_measurements": {"summary": "Barriers for holes were compared with 18 photoemission values from three groups, mostly of simple oxides on GaN. A change of insulator within one group's values was 0.63 eV off, against 1.03 eV for predicting no change, but among the metal oxides alone it was hardly better than predicting no change. Barriers for electrons failed the same check (1.6 eV off, no better than no change), and oxynitrides, the interface's own dipole and the other properties are unchecked.", "properties": {"barrier for holes": {"bar": "missed, with an error in a change of 0.63 eV, where 0.5 was allowed and predicting no change gives 1.03", "least_change_taken_as_resolved": "0.65 eV"}}, "failed": {"barrier for electrons": "an error in a change of 1.63 eV, against a bar of 0.50 and 1.60 for predicting no change"}}, "known_limit": "Against 12 measured cases on GaN and SiC, ten of this method's conduction edges were within about 0.8 eV, as often high as low. MgO's was about 3 eV too low, and that of an oxide of Al and Ti 1.5 eV too high. So a change in the barrier for electrons between insulators was no better than predicting none. Where our DFT code holds a lanthanide's 4f shell in the core, it uses pslibrary's PAW files with an added f projector. That projector was set by agreement with VASP, so a repeat in VASP isn't wholly independent.", "caveats": ["The learned potential treated Dy as Y. DFT has Dy with its 4f shell in the core, so the edges leave out any 4f levels.", "By our own rule, a cell is partly crystallised if its cations' strongest Bragg peak is over half a perfect crystal's. Glassy ones have 0.15 to 0.4 of it, and some lie between.", "The hybrid's gaps of these glasses can miss those of real films by about 2 eV either way. Silica's is 9.9 eV against a measured 8.9 (Afanas'ev and Stesmans, 2000), and MgO's barriers on GaN are 2.3 eV for holes and 0.1 for electrons, against a measured 1.2 and 2.8 (Supardan and colleagues, 2019)."], "against_photoemission": "This very pair wasn't compared. In the check's SiO₂ on 4H-SiC, the insulator's conduction edge over the channel's valence edge is 0.13 eV above one group's measured value, and the barrier for holes is 0.88 eV above one group's measured value. Nitrogen moves the valence edge, and this design may miss by another amount.", "quench_ps": 13.8, "partly_crystallised": false, "strongest_bragg_peak_of_the_cations": 0.221, "barriers_ev": {"electrons": 1.988, "holes": 1.727}, "r2scan_gap_at_one_k_point_ev": 2.329, "largest_force_left_ev_angstrom": 0.111, "structure_from_learned_potential": {"lattice_angstrom": [[9.228, 5.328, 0.0], [-9.228, 5.328, 0.0], [0.0, 0.0, 44.616]], "sites_fractional": [["Si", 0.9961, 0.4956, 0.6168], ["Si", 0.1739, 0.8368, 0.6124], ["Si", 0.9983, 0.9947, 0.6159], ["Si", 0.1627, 0.3305, 0.6145], ["Si", 0.336, 0.66, 0.6144], ["Si", 0.3323, 0.1811, 0.6147], ["Si", 0.5114, 0.5038, 0.6115], ["Si", 0.6628, 0.8314, 0.6148], ["Si", 0.5068, 0.0026, 0.6123], ["Si", 0.6601, 0.3267, 0.615], ["Si", 0.84, 0.6721, 0.6155], ["Si", 0.8365, 0.1672, 0.6137], ["C", 0.1683, 0.6636, 0.6018], ["C", 0.3399, 0.0101, 0.6014], ["C", 0.1604, 0.163, 0.6004], ["C", 0.3358, 0.4959, 0.6005], ["C", 0.4965, 0.8314, 0.5997], ["C", 0.5012, 0.3344, 0.5988], ["C", 0.6752, 0.673, 0.5995], ["C", 0.8329, 0.9974, 0.6014], ["C", 0.6703, 0.1674, 0.5994], ["C", 0.8304, 0.4998, 0.6024], ["C", 0.004, 0.8338, 0.6002], ["C", 0.0008, 0.3347, 0.5995], ["Si", 0.1667, 0.6653, 0.5584], ["Si", 0.3348, 0.0027, 0.558], ["Si", 0.1649, 0.1656, 0.558], ["Si", 0.3332, 0.4991, 0.5578], ["Si", 0.4991, 0.8328, 0.5575], ["Si", 0.5001, 0.3332, 0.5572], ["Si", 0.669, 0.6683, 0.5575], ["Si", 0.8336, 0.9995, 0.5584], ["Si", 0.6676, 0.167, 0.5574], ["Si", 0.8326, 0.5001, 0.5588], ["Si", 0.9999, 0.8332, 0.5578], ["Si", 0.0002, 0.3338, 0.5578], ["C", 0.1667, 0.5, 0.5438], ["C", 0.3333, 0.8333, 0.5438], ["C", 0.1667, 1.0, 0.5438], ["C", 0.3333, 0.3333, 0.5438], ["C", 0.5, 0.6667, 0.5438], ["C", 0.5, 0.1667, 0.5438], ["C", 0.6667, 0.5, 0.5438], ["C", 0.8333, 0.8333, 0.5438], ["C", 0.6667, 1.0, 0.5438], ["C", 0.8333, 0.3333, 0.5438], ["C", 0.0, 0.6667, 0.5438], ["C", 0.0, 0.1667, 0.5438], ["Si", 0.1667, 0.5, 0.5014], ["Si", 0.3333, 0.8333, 0.5014], ["Si", 0.1667, 1.0, 0.5014], ["Si", 0.3333, 0.3333, 0.5014], ["Si", 0.5, 0.6667, 0.5014], ["Si", 0.5, 0.1667, 0.5014], ["Si", 0.6667, 0.5, 0.5014], ["Si", 0.8333, 0.8333, 0.5014], ["Si", 0.6667, 1.0, 0.5014], ["Si", 0.8333, 0.3333, 0.5014], ["Si", 0.0, 0.6667, 0.5014], ["Si", 0.0, 0.1667, 0.5014], ["C", 0.1667, 0.6667, 0.4872], ["C", 0.3333, 0.0, 0.4872], ["C", 0.1667, 0.1667, 0.4872], ["C", 0.3333, 0.5, 0.4872], ["C", 0.5, 0.8333, 0.4872], ["C", 0.5, 0.3333, 0.4872], ["C", 0.6667, 0.6667, 0.4872], ["C", 0.8333, 0.0, 0.4872], ["C", 0.6667, 0.1667, 0.4872], ["C", 0.8333, 0.5, 0.4872], ["C", 0.0, 0.8333, 0.4872], ["C", 0.0, 0.3333, 0.4872], ["Si", 0.1667, 0.6667, 0.4449], ["Si", 0.3333, 0.0, 0.4449], ["Si", 0.1667, 0.1667, 0.4449], ["Si", 0.3333, 0.5, 0.4449], ["Si", 0.5, 0.8333, 0.4449], ["Si", 0.5, 0.3333, 0.4449], ["Si", 0.6667, 0.6667, 0.4449], ["Si", 0.8333, 0.0, 0.4449], ["Si", 0.6667, 0.1667, 0.4449], ["Si", 0.8333, 0.5, 0.4449], ["Si", 0.0, 0.8333, 0.4449], ["Si", 0.0, 0.3333, 0.4449], ["C", 1.0, 0.5, 0.4309], ["C", 0.1667, 0.8333, 0.4309], ["C", 0.0, 0.0, 0.4309], ["C", 0.1667, 0.3333, 0.4309], ["C", 0.3333, 0.6667, 0.4309], ["C", 0.3333, 0.1667, 0.4309], ["C", 0.5, 0.5, 0.4309], ["C", 0.6667, 0.8333, 0.4309], ["C", 0.5, 1.0, 0.4309], ["C", 0.6667, 0.3333, 0.4309], ["C", 0.8333, 0.6667, 0.4309], ["C", 0.8333, 0.1667, 0.4309], ["Si", 1.0, 0.5, 0.3885], ["Si", 0.1667, 0.8333, 0.3885], ["Si", 0.0, 0.0, 0.3885], ["Si", 0.1667, 0.3333, 0.3885], ["Si", 0.3333, 0.6667, 0.3885], ["Si", 0.3333, 0.1667, 0.3885], ["Si", 0.5, 0.5, 0.3885], ["Si", 0.6667, 0.8333, 0.3885], ["Si", 0.5, 1.0, 0.3885], ["Si", 0.6667, 0.3333, 0.3885], ["Si", 0.8333, 0.6667, 0.3885], ["Si", 0.8333, 0.1667, 0.3885], ["C", 0.1667, 0.6667, 0.3743], ["C", 0.3333, 0.0, 0.3743], ["C", 0.1667, 0.1667, 0.3743], ["C", 0.3333, 0.5, 0.3743], ["C", 0.5, 0.8333, 0.3743], ["C", 0.5, 0.3333, 0.3743], ["C", 0.6667, 0.6667, 0.3743], ["C", 0.8333, 0.0, 0.3743], ["C", 0.6667, 0.1667, 0.3743], ["C", 0.8333, 0.5, 0.3743], ["C", 0.0, 0.8333, 0.3743], ["C", 0.0, 0.3333, 0.3743], ["H", 0.1667, 0.6667, 0.3504], ["H", 0.3333, 0.0, 0.3504], ["H", 0.1667, 0.1667, 0.3504], ["H", 0.3333, 0.5, 0.3504], ["H", 0.5, 0.8333, 0.3504], ["H", 0.5, 0.3333, 0.3504], ["H", 0.6667, 0.6667, 0.3504], ["H", 0.8333, 0.0, 0.3504], ["H", 0.6667, 0.1667, 0.3504], ["H", 0.8333, 0.5, 0.3504], ["H", 0.0, 0.8333, 0.3504], ["H", 0.0, 0.3333, 0.3504], ["Si", 0.9918, 0.497, 0.9992], ["Si", 0.1645, 0.8373, 0.9963], ["Si", 0.9941, 0.0056, 0.9983], ["Si", 0.1703, 0.3372, 0.0009], ["Si", 0.3298, 0.6678, 0.9997], ["Si", 0.3353, 0.1683, 0.0009], ["Si", 0.5, 0.4992, 0.0018], ["Si", 0.6625, 0.8338, 0.9998], ["Si", 0.4965, 0.0004, 0.0002], ["Si", 0.6602, 0.3319, 0.0004], ["Si", 0.8247, 0.6651, 0.0004], ["Si", 0.8313, 0.1704, 0.9992], ["C", 0.1607, 0.6672, 0.0117], ["C", 0.3287, 0.9978, 0.0142], ["C", 0.1648, 0.1665, 0.0135], ["C", 0.3345, 0.5042, 0.0144], ["C", 0.4969, 0.8339, 0.0137], ["C", 0.498, 0.3337, 0.0158], ["C", 0.663, 0.6691, 0.0149], ["C", 0.8287, 0.002, 0.0135], ["C", 0.6647, 0.167, 0.0139], ["C", 0.8288, 0.5002, 0.0142], ["C", 0.9962, 0.8356, 0.0111], ["C", 1.0, 0.335, 0.0138], ["Si", 0.1654, 0.6671, 0.0555], ["Si", 0.3321, 0.9991, 0.0563], ["Si", 0.166, 0.1661, 0.0562], ["Si", 0.3336, 0.5009, 0.0567], ["Si", 0.4996, 0.8334, 0.0563], ["Si", 0.4999, 0.3331, 0.0572], ["Si", 0.6661, 0.6672, 0.0569], ["Si", 0.8325, 0.0006, 0.0562], ["Si", 0.6664, 0.1667, 0.0563], ["Si", 0.8326, 0.5, 0.0564], ["Si", 0.0001, 0.8343, 0.0553], ["Si", 0.9999, 0.3336, 0.0563], ["C", 0.1667, 0.5, 0.0704], ["C", 0.3333, 0.8333, 0.0704], ["C", 0.1667, 1.0, 0.0704], ["C", 0.3333, 0.3333, 0.0704], ["C", 0.5, 0.6667, 0.0704], ["C", 0.5, 0.1667, 0.0704], ["C", 0.6667, 0.5, 0.0704], ["C", 0.8333, 0.8333, 0.0704], ["C", 0.6667, 1.0, 0.0704], ["C", 0.8333, 0.3333, 0.0704], ["C", 0.0, 0.6667, 0.0704], ["C", 0.0, 0.1667, 0.0704], ["Si", 0.1667, 0.5, 0.1129], ["Si", 0.3333, 0.8333, 0.1129], ["Si", 0.1667, 1.0, 0.1129], ["Si", 0.3333, 0.3333, 0.1129], ["Si", 0.5, 0.6667, 0.1129], ["Si", 0.5, 0.1667, 0.1129], ["Si", 0.6667, 0.5, 0.1129], ["Si", 0.8333, 0.8333, 0.1129], ["Si", 0.6667, 1.0, 0.1129], ["Si", 0.8333, 0.3333, 0.1129], ["Si", 0.0, 0.6667, 0.1129], ["Si", 0.0, 0.1667, 0.1129], ["C", 0.1667, 0.6667, 0.127], ["C", 0.3333, 0.0, 0.127], ["C", 0.1667, 0.1667, 0.127], ["C", 0.3333, 0.5, 0.127], ["C", 0.5, 0.8333, 0.127], ["C", 0.5, 0.3333, 0.127], ["C", 0.6667, 0.6667, 0.127], ["C", 0.8333, 0.0, 0.127], ["C", 0.6667, 0.1667, 0.127], ["C", 0.8333, 0.5, 0.127], ["C", 0.0, 0.8333, 0.127], ["C", 0.0, 0.3333, 0.127], ["Si", 0.1667, 0.6667, 0.1693], ["Si", 0.3333, 0.0, 0.1693], ["Si", 0.1667, 0.1667, 0.1693], ["Si", 0.3333, 0.5, 0.1693], ["Si", 0.5, 0.8333, 0.1693], ["Si", 0.5, 0.3333, 0.1693], ["Si", 0.6667, 0.6667, 0.1693], ["Si", 0.8333, 0.0, 0.1693], ["Si", 0.6667, 0.1667, 0.1693], ["Si", 0.8333, 0.5, 0.1693], ["Si", 0.0, 0.8333, 0.1693], ["Si", 0.0, 0.3333, 0.1693], ["C", 1.0, 0.5, 0.1833], ["C", 0.1667, 0.8333, 0.1833], ["C", 0.0, 0.0, 0.1833], ["C", 0.1667, 0.3333, 0.1833], ["C", 0.3333, 0.6667, 0.1833], ["C", 0.3333, 0.1667, 0.1833], ["C", 0.5, 0.5, 0.1833], ["C", 0.6667, 0.8333, 0.1833], ["C", 0.5, 1.0, 0.1833], ["C", 0.6667, 0.3333, 0.1833], ["C", 0.8333, 0.6667, 0.1833], ["C", 0.8333, 0.1667, 0.1833], ["Si", 1.0, 0.5, 0.2257], ["Si", 0.1667, 0.8333, 0.2257], ["Si", 0.0, 0.0, 0.2257], ["Si", 0.1667, 0.3333, 0.2257], ["Si", 0.3333, 0.6667, 0.2257], ["Si", 0.3333, 0.1667, 0.2257], ["Si", 0.5, 0.5, 0.2257], ["Si", 0.6667, 0.8333, 0.2257], ["Si", 0.5, 1.0, 0.2257], ["Si", 0.6667, 0.3333, 0.2257], ["Si", 0.8333, 0.6667, 0.2257], ["Si", 0.8333, 0.1667, 0.2257], ["C", 0.1667, 0.6667, 0.2399], ["C", 0.3333, 0.0, 0.2399], ["C", 0.1667, 0.1667, 0.2399], ["C", 0.3333, 0.5, 0.2399], ["C", 0.5, 0.8333, 0.2399], ["C", 0.5, 0.3333, 0.2399], ["C", 0.6667, 0.6667, 0.2399], ["C", 0.8333, 0.0, 0.2399], ["C", 0.6667, 0.1667, 0.2399], ["C", 0.8333, 0.5, 0.2399], ["C", 0.0, 0.8333, 0.2399], ["C", 0.0, 0.3333, 0.2399], ["H", 0.1667, 0.6667, 0.2639], ["H", 0.3333, 0.0, 0.2639], ["H", 0.1667, 0.1667, 0.2639], ["H", 0.3333, 0.5, 0.2639], ["H", 0.5, 0.8333, 0.2639], ["H", 0.5, 0.3333, 0.2639], ["H", 0.6667, 0.6667, 0.2639], ["H", 0.8333, 0.0, 0.2639], ["H", 0.6667, 0.1667, 0.2639], ["H", 0.8333, 0.5, 0.2639], ["H", 0.0, 0.8333, 0.2639], ["H", 0.0, 0.3333, 0.2639], ["Si", 0.32, 0.6683, 0.9274], ["Si", 0.0562, 0.1387, 0.7976], ["N", 0.1561, 0.2252, 0.7654], ["N", 0.685, 0.763, 0.7545], ["Si", 0.2684, 0.2737, 0.8519], ["Si", 0.1091, 0.8459, 0.7374], ["O", 0.6947, 0.1818, 0.8178], ["N", 0.4058, 0.5106, 0.754], ["O", 0.4872, 0.7665, 0.9152], ["Si", 0.2589, 0.2931, 0.6751], ["N", 0.9414, 0.4403, 0.8319], ["Si", 0.9171, 0.1091, 0.9393], ["O", 0.6759, 0.4171, 0.8165], ["N", 0.8365, 0.1888, 0.9598], ["N", 0.7959, 0.5496, 0.8673], ["O", 0.2368, 0.8083, 0.7478], ["O", 0.7471, 0.8819, 0.858], ["O", 0.3281, 0.6682, 0.9632], ["Si", 0.9477, 0.8409, 0.6781], ["O", 0.7054, 0.715, 0.9131], ["Dy", 0.6771, 0.6615, 0.8507], ["O", 0.6083, 0.2643, 0.8667], ["O", 0.3085, 0.6185, 0.8511], ["O", 0.1753, 0.1806, 0.7029], ["O", 0.7137, 0.0002, 0.7207], ["N", 0.3872, 0.4553, 0.6929], ["O", 0.313, 0.177, 0.8715], ["O", 0.9737, 0.2974, 0.7012], ["O", 0.9333, 0.507, 0.7194], ["Si", 0.81, 0.03, 0.8761], ["O", 0.9945, 0.9714, 0.6533], ["O", 0.5437, 0.5208, 0.6476], ["O", 0.8629, 0.6914, 0.6544], ["N", 0.6653, 0.5286, 0.7235], ["Si", 0.841, 0.5211, 0.8321], ["N", 0.187, 0.8659, 0.9572], ["N", 0.6567, 0.329, 0.9614], ["O", 0.1915, 0.0146, 0.7471], ["N", 0.834, 0.8193, 0.7072], ["Si", 0.6534, 0.8276, 0.9268], ["O", 0.417, 0.4365, 0.8415], ["O", 0.8759, 0.6871, 0.8172], ["Si", 0.6733, 0.12, 0.7322], ["O", 0.4371, 0.7625, 0.7601], ["N", 0.9528, 0.7547, 0.7584], ["Si", 0.3544, 0.0213, 0.9481], ["O", 0.0587, 0.2198, 0.9193], ["O", 0.3717, 0.0736, 0.6828], ["O", 0.6598, 0.8317, 0.9629], ["O", 0.3978, 0.0539, 0.9127], ["Si", 0.4955, 0.8347, 0.6715], ["Si", 0.5025, 0.616, 0.6698], ["Dy", 0.0969, 0.4699, 0.873], ["O", 0.5229, 0.0394, 0.7513], ["O", 0.5305, 0.0038, 0.6511], ["Dy", 0.2881, 0.6225, 0.7175], ["O", 0.1926, 0.3486, 0.9651], ["O", 0.8149, 0.3528, 0.9105], ["O", 0.3858, 0.9, 0.8004], ["O", 0.5171, 0.66, 0.8083], ["Si", 0.3161, 0.974, 0.8213], ["N", 0.9812, 0.4718, 0.6546], ["O", 0.956, 0.9612, 0.7958], ["Si", 0.2227, 0.3438, 0.9297], ["O", 0.3671, 0.3366, 0.9217], ["N", 0.628, 0.2981, 0.6522], ["Si", 0.811, 0.3329, 0.9477], ["O", 0.2478, 0.4994, 0.916], ["N", 0.6277, 0.8094, 0.6522], ["N", 0.1213, 0.4588, 0.7485], ["O", 0.5082, 0.4817, 0.9654], ["O", 0.8119, 0.2516, 0.7483], ["N", 0.5292, 0.7319, 0.7008], ["Si", 0.5958, 0.249, 0.8292], ["Si", 0.7173, 0.3984, 0.8885], ["O", 0.6436, 0.4561, 0.9162], ["Si", 0.2291, 0.1736, 0.7371], ["Si", 0.7878, 0.6937, 0.7383], ["Si", 0.396, 0.8889, 0.765], ["O", 0.1743, 0.3292, 0.8681], ["O", 0.3242, 0.2292, 0.6496], ["Si", 0.5198, 0.6739, 0.7709], ["O", 0.9348, 0.6552, 0.9212], ["N", 0.3564, 0.8276, 0.6914], ["Si", 0.9857, 0.8255, 0.7951], ["O", 0.2393, 0.4595, 0.8022], ["O", 0.1846, 0.8483, 0.6482], ["Si", 0.9875, 0.3226, 0.6655], ["N", 0.8738, 0.1909, 0.8627], ["O", 0.1999, 0.7034, 0.9125], ["N", 0.1441, 0.3248, 0.6533], ["N", 0.1156, 0.9128, 0.8984], ["Si", 0.7763, 0.6274, 0.9293], ["O", 0.151, 0.8956, 0.8075], ["O", 0.7952, 0.6592, 0.9644], ["Si", 0.4941, 0.3417, 0.9462], ["Si", 0.4813, 0.4482, 0.7261], ["Si", 0.1043, 0.7894, 0.9219], ["Si", 0.361, 0.5464, 0.8271], ["Si", 0.8665, 0.2531, 0.8282], ["O", 0.9593, 0.4731, 0.9626], ["Si", 0.2779, 0.0197, 0.885], ["O", 0.1773, 0.1757, 0.8233], ["O", 0.4804, 0.9946, 0.9635], ["O", 0.4307, 0.1503, 0.8171], ["Si", 0.255, 0.8982, 0.681], ["Si", 0.6909, 0.8395, 0.719], ["O", 0.3632, 0.6496, 0.6525], ["Dy", 0.794, 0.4787, 0.6833], ["O", 0.9493, 0.2032, 0.8038], ["O", 0.6423, 0.1881, 0.7021], ["N", 0.7866, 0.9947, 0.9136], ["O", 0.8495, 0.1762, 0.6502], ["Si", 0.2221, 0.4089, 0.7674], ["N", 0.0906, 0.8418, 0.699], ["O", 0.4048, 0.2761, 0.7347], ["N", 0.3652, 0.1749, 0.963], ["Si", 0.5405, 0.1485, 0.6724], ["O", 0.318, 0.9454, 0.8564], ["O", 0.9728, 0.0244, 0.962], ["Si", 0.96, 0.3807, 0.7316]]}, "structure_after_r2scan": {"lattice_angstrom": [[9.228, 5.328, 0.0], [-9.228, 5.328, 0.0], [0.0, 0.0, 44.616]], "sites_fractional": [["Si", 0.997, 0.495, 0.6169], ["Si", 0.174, 0.8359, 0.6126], ["Si", 0.9991, 0.9939, 0.6159], ["Si", 0.1637, 0.33, 0.6146], ["Si", 0.3362, 0.6596, 0.6144], ["Si", 0.3324, 0.1796, 0.6148], ["Si", 0.5114, 0.5027, 0.6117], ["Si", 0.6633, 0.8305, 0.6149], ["Si", 0.5067, 0.0015, 0.6122], ["Si", 0.6598, 0.3252, 0.6151], ["Si", 0.8403, 0.6712, 0.6154], ["Si", 0.8371, 0.1663, 0.6138], ["C", 0.1687, 0.6635, 0.6017], ["C", 0.34, 0.0089, 0.6014], ["C", 0.1612, 0.1624, 0.6004], ["C", 0.3364, 0.4957, 0.6004], ["C", 0.4974, 0.831, 0.5997], ["C", 0.5013, 0.3335, 0.5989], ["C", 0.6752, 0.6719, 0.5996], ["C", 0.8336, 0.9968, 0.6015], ["C", 0.6707, 0.1661, 0.5995], ["C", 0.8309, 0.4988, 0.6025], ["C", 0.0046, 0.8331, 0.6002], ["C", 0.0015, 0.3339, 0.5995], ["Si", 0.1668, 0.6651, 0.5585], ["Si", 0.3349, 0.0027, 0.5581], ["Si", 0.1649, 0.1654, 0.5581], ["Si", 0.3332, 0.4988, 0.5579], ["Si", 0.4992, 0.8328, 0.5575], ["Si", 0.5001, 0.3331, 0.5574], ["Si", 0.6692, 0.6682, 0.5576], ["Si", 0.8336, 0.9992, 0.5585], ["Si", 0.6677, 0.167, 0.5576], ["Si", 0.8325, 0.4998, 0.5589], ["Si", 1.0, 0.8331, 0.5579], ["Si", 0.0003, 0.3336, 0.5579], ["C", 0.1667, 0.5, 0.5438], ["C", 0.3333, 0.8333, 0.5438], ["C", 0.1667, 1.0, 0.5438], ["C", 0.3333, 0.3333, 0.5438], ["C", 0.5, 0.6667, 0.5438], ["C", 0.5, 0.1667, 0.5438], ["C", 0.6667, 0.5, 0.5438], ["C", 0.8333, 0.8333, 0.5438], ["C", 0.6667, 1.0, 0.5438], ["C", 0.8333, 0.3333, 0.5438], ["C", 0.0, 0.6667, 0.5438], ["C", 0.0, 0.1667, 0.5438], ["Si", 0.1667, 0.5, 0.5014], ["Si", 0.3333, 0.8333, 0.5014], ["Si", 0.1667, 1.0, 0.5014], ["Si", 0.3333, 0.3333, 0.5014], ["Si", 0.5, 0.6667, 0.5014], ["Si", 0.5, 0.1667, 0.5014], ["Si", 0.6667, 0.5, 0.5014], ["Si", 0.8333, 0.8333, 0.5014], ["Si", 0.6667, 1.0, 0.5014], ["Si", 0.8333, 0.3333, 0.5014], ["Si", 0.0, 0.6667, 0.5014], ["Si", 0.0, 0.1667, 0.5014], ["C", 0.1667, 0.6667, 0.4872], ["C", 0.3333, 0.0, 0.4872], ["C", 0.1667, 0.1667, 0.4872], ["C", 0.3333, 0.5, 0.4872], ["C", 0.5, 0.8333, 0.4872], ["C", 0.5, 0.3333, 0.4872], ["C", 0.6667, 0.6667, 0.4872], ["C", 0.8333, 0.0, 0.4872], ["C", 0.6667, 0.1667, 0.4872], ["C", 0.8333, 0.5, 0.4872], ["C", 0.0, 0.8333, 0.4872], ["C", 0.0, 0.3333, 0.4872], ["Si", 0.1667, 0.6667, 0.4449], ["Si", 0.3333, 0.0, 0.4449], ["Si", 0.1667, 0.1667, 0.4449], ["Si", 0.3333, 0.5, 0.4449], ["Si", 0.5, 0.8333, 0.4449], ["Si", 0.5, 0.3333, 0.4449], ["Si", 0.6667, 0.6667, 0.4449], ["Si", 0.8333, 0.0, 0.4449], ["Si", 0.6667, 0.1667, 0.4449], ["Si", 0.8333, 0.5, 0.4449], ["Si", 0.0, 0.8333, 0.4449], ["Si", 0.0, 0.3333, 0.4449], ["C", 1.0, 0.5, 0.4309], ["C", 0.1667, 0.8333, 0.4309], ["C", 0.0, 0.0, 0.4309], ["C", 0.1667, 0.3333, 0.4309], ["C", 0.3333, 0.6667, 0.4309], ["C", 0.3333, 0.1667, 0.4309], ["C", 0.5, 0.5, 0.4309], ["C", 0.6667, 0.8333, 0.4309], ["C", 0.5, 1.0, 0.4309], ["C", 0.6667, 0.3333, 0.4309], ["C", 0.8333, 0.6667, 0.4309], ["C", 0.8333, 0.1667, 0.4309], ["Si", 1.0, 0.5, 0.3885], ["Si", 0.1667, 0.8333, 0.3885], ["Si", 0.0, 0.0, 0.3885], ["Si", 0.1667, 0.3333, 0.3885], ["Si", 0.3333, 0.6667, 0.3885], ["Si", 0.3333, 0.1667, 0.3885], ["Si", 0.5, 0.5, 0.3885], ["Si", 0.6667, 0.8333, 0.3885], ["Si", 0.5, 1.0, 0.3885], ["Si", 0.6667, 0.3333, 0.3885], ["Si", 0.8333, 0.6667, 0.3885], ["Si", 0.8333, 0.1667, 0.3885], ["C", 0.1667, 0.6667, 0.3743], ["C", 0.3333, 0.0, 0.3743], ["C", 0.1667, 0.1667, 0.3743], ["C", 0.3333, 0.5, 0.3743], ["C", 0.5, 0.8333, 0.3743], ["C", 0.5, 0.3333, 0.3743], ["C", 0.6667, 0.6667, 0.3743], ["C", 0.8333, 0.0, 0.3743], ["C", 0.6667, 0.1667, 0.3743], ["C", 0.8333, 0.5, 0.3743], ["C", 0.0, 0.8333, 0.3743], ["C", 0.0, 0.3333, 0.3743], ["H", 0.1667, 0.6667, 0.3504], ["H", 0.3333, 0.0, 0.3504], ["H", 0.1667, 0.1667, 0.3504], ["H", 0.3333, 0.5, 0.3504], ["H", 0.5, 0.8333, 0.3504], ["H", 0.5, 0.3333, 0.3504], ["H", 0.6667, 0.6667, 0.3504], ["H", 0.8333, 0.0, 0.3504], ["H", 0.6667, 0.1667, 0.3504], ["H", 0.8333, 0.5, 0.3504], ["H", 0.0, 0.8333, 0.3504], ["H", 0.0, 0.3333, 0.3504], ["Si", 0.9926, 0.4961, 0.9994], ["Si", 0.1653, 0.8363, 0.9965], ["Si", 0.9941, 0.0046, 0.9985], ["Si", 0.1709, 0.3363, 0.0009], ["Si", 0.3304, 0.6666, 0.9999], ["Si", 0.3354, 0.1673, 0.0009], ["Si", 0.5002, 0.4983, 0.0018], ["Si", 0.6627, 0.8325, 1.0], ["Si", 0.497, 0.9991, 0.0004], ["Si", 0.6611, 0.3314, 0.0005], ["Si", 0.8255, 0.6648, 0.0004], ["Si", 0.8319, 0.1693, 0.9994], ["C", 0.1615, 0.6662, 0.0118], ["C", 0.3293, 0.9973, 0.0143], ["C", 0.165, 0.1657, 0.0135], ["C", 0.3347, 0.5032, 0.0145], ["C", 0.4973, 0.8328, 0.0137], ["C", 0.4983, 0.3329, 0.0159], ["C", 0.6634, 0.6681, 0.0148], ["C", 0.8286, 0.0007, 0.0136], ["C", 0.665, 0.1662, 0.014], ["C", 0.8297, 0.5002, 0.0142], ["C", 0.9968, 0.8351, 0.0111], ["C", 0.0008, 0.3341, 0.0138], ["Si", 0.1653, 0.6667, 0.0554], ["Si", 0.332, 0.9989, 0.0563], ["Si", 0.1661, 0.1659, 0.0561], ["Si", 0.3338, 0.5009, 0.0566], ["Si", 0.4996, 0.8332, 0.0562], ["Si", 0.5, 0.333, 0.0572], ["Si", 0.6659, 0.667, 0.0567], ["Si", 0.8324, 0.0003, 0.0561], ["Si", 0.6664, 0.1664, 0.0563], ["Si", 0.8326, 0.5, 0.0564], ["Si", 1.0, 0.834, 0.0552], ["Si", 0.0002, 0.3335, 0.0562], ["C", 0.1667, 0.5, 0.0704], ["C", 0.3333, 0.8333, 0.0704], ["C", 0.1667, 1.0, 0.0704], ["C", 0.3333, 0.3333, 0.0704], ["C", 0.5, 0.6667, 0.0704], ["C", 0.5, 0.1667, 0.0704], ["C", 0.6667, 0.5, 0.0704], ["C", 0.8333, 0.8333, 0.0704], ["C", 0.6667, 1.0, 0.0704], ["C", 0.8333, 0.3333, 0.0704], ["C", 0.0, 0.6667, 0.0704], ["C", 0.0, 0.1667, 0.0704], ["Si", 0.1667, 0.5, 0.1129], ["Si", 0.3333, 0.8333, 0.1129], ["Si", 0.1667, 1.0, 0.1129], ["Si", 0.3333, 0.3333, 0.1129], ["Si", 0.5, 0.6667, 0.1129], ["Si", 0.5, 0.1667, 0.1129], ["Si", 0.6667, 0.5, 0.1129], ["Si", 0.8333, 0.8333, 0.1129], ["Si", 0.6667, 1.0, 0.1129], ["Si", 0.8333, 0.3333, 0.1129], ["Si", 0.0, 0.6667, 0.1129], ["Si", 0.0, 0.1667, 0.1129], ["C", 0.1667, 0.6667, 0.127], ["C", 0.3333, 0.0, 0.127], ["C", 0.1667, 0.1667, 0.127], ["C", 0.3333, 0.5, 0.127], ["C", 0.5, 0.8333, 0.127], ["C", 0.5, 0.3333, 0.127], ["C", 0.6667, 0.6667, 0.127], ["C", 0.8333, 0.0, 0.127], ["C", 0.6667, 0.1667, 0.127], ["C", 0.8333, 0.5, 0.127], ["C", 0.0, 0.8333, 0.127], ["C", 0.0, 0.3333, 0.127], ["Si", 0.1667, 0.6667, 0.1693], ["Si", 0.3333, 0.0, 0.1693], ["Si", 0.1667, 0.1667, 0.1693], ["Si", 0.3333, 0.5, 0.1693], ["Si", 0.5, 0.8333, 0.1693], ["Si", 0.5, 0.3333, 0.1693], ["Si", 0.6667, 0.6667, 0.1693], ["Si", 0.8333, 0.0, 0.1693], ["Si", 0.6667, 0.1667, 0.1693], ["Si", 0.8333, 0.5, 0.1693], ["Si", 0.0, 0.8333, 0.1693], ["Si", 0.0, 0.3333, 0.1693], ["C", 1.0, 0.5, 0.1833], ["C", 0.1667, 0.8333, 0.1833], ["C", 0.0, 0.0, 0.1833], ["C", 0.1667, 0.3333, 0.1833], ["C", 0.3333, 0.6667, 0.1833], ["C", 0.3333, 0.1667, 0.1833], ["C", 0.5, 0.5, 0.1833], ["C", 0.6667, 0.8333, 0.1833], ["C", 0.5, 1.0, 0.1833], ["C", 0.6667, 0.3333, 0.1833], ["C", 0.8333, 0.6667, 0.1833], ["C", 0.8333, 0.1667, 0.1833], ["Si", 1.0, 0.5, 0.2257], ["Si", 0.1667, 0.8333, 0.2257], ["Si", 0.0, 0.0, 0.2257], ["Si", 0.1667, 0.3333, 0.2257], ["Si", 0.3333, 0.6667, 0.2257], ["Si", 0.3333, 0.1667, 0.2257], ["Si", 0.5, 0.5, 0.2257], ["Si", 0.6667, 0.8333, 0.2257], ["Si", 0.5, 1.0, 0.2257], ["Si", 0.6667, 0.3333, 0.2257], ["Si", 0.8333, 0.6667, 0.2257], ["Si", 0.8333, 0.1667, 0.2257], ["C", 0.1667, 0.6667, 0.2399], ["C", 0.3333, 0.0, 0.2399], ["C", 0.1667, 0.1667, 0.2399], ["C", 0.3333, 0.5, 0.2399], ["C", 0.5, 0.8333, 0.2399], ["C", 0.5, 0.3333, 0.2399], ["C", 0.6667, 0.6667, 0.2399], ["C", 0.8333, 0.0, 0.2399], ["C", 0.6667, 0.1667, 0.2399], ["C", 0.8333, 0.5, 0.2399], ["C", 0.0, 0.8333, 0.2399], ["C", 0.0, 0.3333, 0.2399], ["H", 0.1667, 0.6667, 0.2639], ["H", 0.3333, 0.0, 0.2639], ["H", 0.1667, 0.1667, 0.2639], ["H", 0.3333, 0.5, 0.2639], ["H", 0.5, 0.8333, 0.2639], ["H", 0.5, 0.3333, 0.2639], ["H", 0.6667, 0.6667, 0.2639], ["H", 0.8333, 0.0, 0.2639], ["H", 0.6667, 0.1667, 0.2639], ["H", 0.8333, 0.5, 0.2639], ["H", 0.0, 0.8333, 0.2639], ["H", 0.0, 0.3333, 0.2639], ["Si", 0.3225, 0.667, 0.9276], ["Si", 0.0608, 0.1375, 0.7978], ["N", 0.1601, 0.2227, 0.7658], ["N", 0.6867, 0.762, 0.7543], ["Si", 0.2723, 0.2723, 0.8524], ["Si", 0.1112, 0.8444, 0.7374], ["O", 0.698, 0.1772, 0.8185], ["N", 0.4082, 0.5099, 0.7538], ["O", 0.4896, 0.7665, 0.9154], ["Si", 0.2598, 0.2918, 0.6753], ["N", 0.9436, 0.4379, 0.8322], ["Si", 0.9185, 0.1091, 0.9396], ["O", 0.6789, 0.4124, 0.8163], ["N", 0.837, 0.1877, 0.9599], ["N", 0.7981, 0.5473, 0.8672], ["O", 0.2389, 0.8056, 0.7478], ["O", 0.7494, 0.881, 0.8584], ["O", 0.3296, 0.6666, 0.9634], ["Si", 0.9493, 0.8399, 0.678], ["O", 0.7056, 0.7126, 0.9132], ["Dy", 0.6806, 0.6615, 0.8514], ["O", 0.6103, 0.262, 0.8668], ["O", 0.3104, 0.6152, 0.8511], ["O", 0.1767, 0.1793, 0.7031], ["O", 0.716, 0.9994, 0.7208], ["N", 0.3881, 0.4546, 0.6929], ["O", 0.3171, 0.1755, 0.8717], ["O", 0.9723, 0.2963, 0.7014], ["O", 0.9345, 0.5063, 0.7197], ["Si", 0.8131, 0.0302, 0.8762], ["O", 0.9948, 0.97, 0.6533], ["O", 0.5447, 0.52, 0.6478], ["O", 0.864, 0.6896, 0.6544], ["N", 0.6667, 0.5273, 0.7236], ["Si", 0.8427, 0.5182, 0.8319], ["N", 0.1886, 0.8653, 0.9573], ["N", 0.659, 0.3298, 0.9614], ["O", 0.1963, 0.0131, 0.747], ["N", 0.8354, 0.8177, 0.7071], ["Si", 0.6557, 0.8269, 0.927], ["O", 0.4212, 0.436, 0.8421], ["O", 0.8755, 0.6848, 0.8172], ["Si", 0.6751, 0.1186, 0.7324], ["O", 0.4381, 0.7598, 0.7603], ["N", 0.9553, 0.7542, 0.7584], ["Si", 0.3562, 0.0201, 0.9481], ["O", 0.0599, 0.2202, 0.9196], ["O", 0.3736, 0.0718, 0.6829], ["O", 0.6606, 0.8302, 0.963], ["O", 0.4004, 0.051, 0.9127], ["Si", 0.4951, 0.8322, 0.6713], ["Si", 0.5036, 0.6149, 0.67], ["Dy", 0.0995, 0.4688, 0.873], ["O", 0.5256, 0.037, 0.7518], ["O", 0.5322, 0.002, 0.6512], ["Dy", 0.2909, 0.622, 0.7183], ["O", 0.1962, 0.3475, 0.9651], ["O", 0.8162, 0.3513, 0.9107], ["O", 0.3871, 0.8962, 0.8008], ["O", 0.5202, 0.6574, 0.8082], ["Si", 0.3184, 0.972, 0.8214], ["N", 0.9813, 0.4696, 0.6546], ["O", 0.9595, 0.96, 0.7963], ["Si", 0.2251, 0.3425, 0.9297], ["O", 0.3693, 0.3348, 0.9218], ["N", 0.6293, 0.296, 0.6525], ["Si", 0.8122, 0.3317, 0.9477], ["O", 0.2522, 0.4988, 0.9163], ["N", 0.6262, 0.8059, 0.6523], ["N", 0.1225, 0.455, 0.7488], ["O", 0.51, 0.4806, 0.9654], ["O", 0.8125, 0.2507, 0.7487], ["N", 0.53, 0.7311, 0.7009], ["Si", 0.5992, 0.2452, 0.8294], ["Si", 0.7194, 0.3967, 0.8884], ["O", 0.6461, 0.4553, 0.9161], ["Si", 0.232, 0.1717, 0.7371], ["Si", 0.7898, 0.6925, 0.7383], ["Si", 0.3977, 0.8865, 0.7653], ["O", 0.1789, 0.3283, 0.8686], ["O", 0.3245, 0.2268, 0.6498], ["Si", 0.5226, 0.6724, 0.7708], ["O", 0.9363, 0.6541, 0.9214], ["N", 0.3573, 0.8258, 0.6915], ["Si", 0.9879, 0.8237, 0.7952], ["O", 0.243, 0.4573, 0.8023], ["O", 0.1854, 0.847, 0.6483], ["Si", 0.9885, 0.3211, 0.6657], ["N", 0.8807, 0.1919, 0.8631], ["O", 0.2007, 0.6997, 0.913], ["N", 0.1448, 0.3232, 0.6536], ["N", 0.1186, 0.9095, 0.8981], ["Si", 0.7777, 0.6253, 0.9294], ["O", 0.1528, 0.8927, 0.8078], ["O", 0.7965, 0.6582, 0.9644], ["Si", 0.4962, 0.3409, 0.9464], ["Si", 0.4835, 0.4475, 0.726], ["Si", 0.1063, 0.7876, 0.9221], ["Si", 0.364, 0.5443, 0.8272], ["Si", 0.8706, 0.2514, 0.8284], ["O", 0.9594, 0.471, 0.9629], ["Si", 0.2813, 0.0177, 0.885], ["O", 0.1813, 0.1745, 0.8238], ["O", 0.4817, 0.9933, 0.9637], ["O", 0.4342, 0.1476, 0.8171], ["Si", 0.2562, 0.8967, 0.6811], ["Si", 0.6924, 0.8385, 0.7186], ["O", 0.3636, 0.6489, 0.6524], ["Dy", 0.7963, 0.4777, 0.6829], ["O", 0.9548, 0.2027, 0.8042], ["O", 0.6432, 0.1853, 0.7023], ["N", 0.7892, 0.9932, 0.9138], ["O", 0.851, 0.1751, 0.6503], ["Si", 0.2245, 0.4059, 0.7675], ["N", 0.0916, 0.8401, 0.6991], ["O", 0.4073, 0.2757, 0.7345], ["N", 0.3689, 0.174, 0.9631], ["Si", 0.5421, 0.1465, 0.6725], ["O", 0.3219, 0.9436, 0.8565], ["O", 0.974, 0.0245, 0.9622], ["Si", 0.9609, 0.3795, 0.7318]]}, "definitions": "The barrier for holes is the channel's valence edge less the insulator's, and that for electrons is the insulator's conduction edge less the channel's. By our own rule, the glass's valence edge passes over one filled level for every 20 anions, which in oxides usually puts it 0.2 to 0.7 eV under the highest, and with nitrogen can put it further. Its conduction edge passes over up to as many empty levels that are spread over fewer than ten atoms.", "run_times": ["r²SCAN and HSE06 on the channel's crystal in our DFT code (8 atoms): 8 s on 16 vCPUs (Intel Xeon).", "melt, quench and vibrations of the glass with PET-MAD, 6 runs (116 atoms): 1,328 to 1,406 s each on 4 vCPUs (Intel Xeon).", "r²SCAN relaxation of the glass in our DFT code, 6 runs (116 atoms): 171 to 316 s each on 16 vCPUs (Intel Xeon).", "levels of the glass in our DFT code, once with HSE06 and twice with dielectric-dependent PBE0, 6 runs (116 atoms): 232 to 389 s each on 16 vCPUs (Intel Xeon).", "melt and quench of the insulator on the channel with PET-MAD, 10 runs (289 atoms): 1,387 to 4,582 s each on 16 vCPUs (AMD EPYC).", "r²SCAN relaxation of the stack in our DFT code, 10 runs (385 atoms): 155 to 353 s each on 16 vCPUs (Intel Xeon)."]}